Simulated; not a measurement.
{"formula": "CaY2Zn4Si4", "space_group": "Immm", "property": "electric field gradients and quadrupole couplings", "method": {"name": "r²SCAN", "program": "dft", "known_error": "In our tests on 74 crystals, 83 quadrupole couplings of various elements lay typically 10% from the measured ones, and within 25% four times in five, though small ones can be far off."}, "notes": ["The gradients are for atoms at rest. Vzz is the tensor's principal value of largest size. A coupling is the size of eQVzz/h, for the isotope's tabulated quadrupole moment Q (Stone, IAEA, INDC(NDS)-0833, 2021). A site's number counts its element's sites in the structure's order."], "caution": "Some of these results are doubtful; see the notes after them.", "structure": {"cell": {"a": 4.088, "b": 4.108, "c": 24.426}, "sites": [["Ca", "2a", 0, 0, 0], ["Y", "4j", 0.5, 0, 0.3561], ["Zn", "4i", 0, 0, 0.2506], ["Zn", "4j", 0.5, 0, 0.0943], ["Si", "4i", 0, 0, 0.4517], ["Si", "4j", 0.5, 0, 0.19]], "relaxed_in": "r²SCAN", "starting_structure": "a calculated one from the Open Quantum Materials Database"}, "values": {"sites": {"Ca": {"Vzz_1e21_V_per_m2": -0.77, "asymmetry": 0.2, "isotope": "43Ca", "quadrupole_coupling_size_MHz": 0.762, "highest_NQR_line_MHz": 0.163}, "Y": {"Vzz_1e21_V_per_m2": -2.23, "asymmetry": 0.65}, "Zn1": {"Vzz_1e21_V_per_m2": -3.03, "asymmetry": 0.13, "Vzz_axis": "along c", "isotope": "67Zn", "quadrupole_coupling_size_MHz": 8.94, "highest_NQR_line_MHz": 2.67}, "Zn2": {"Vzz_1e21_V_per_m2": 2.17, "asymmetry": 0.99, "isotope": "67Zn", "quadrupole_coupling_size_MHz": 6.41, "highest_NQR_line_MHz": 1.7}, "Si1": {"Vzz_1e21_V_per_m2": 1.58, "asymmetry": 0.17}, "Si2": {"Vzz_1e21_V_per_m2": 0.49, "asymmetry": 0.35}}}, "ground_state": {"method": "r²SCAN", "program": "dft", "energy_above_hull_meV_per_atom": 37, "magnetic_order": "none"}, "notes_on_the_results": {"notes": ["At Ca, Y, Si1 and Si2, a coarser mesh of k-points may change the gradient by up to a quarter, or by 0.04 × 10²¹ V/m² where it is small.", "Where the asymmetry is near 1, Vzz's sign and axis say little."]}, "run_times": {"this_property": ["r²SCAN single point with electric field gradients, 2 runs (11 atoms): 11 s (560 k-points) and 16 s (960 k-points) on 16 vCPUs (AMD EPYC)."]}}